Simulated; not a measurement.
{"step": "Cu(hfac)(vtms)* → Cu(CF3C(O)CC(CF3)O)(vtms)* + H*", "abbreviations": {"vtms": "vinyltrimethylsilane, SiC5H12", "hfac": "hexafluoroacetylacetonate, C5HO2F6"}, "face": "θ-CuAl₂(001)", "about": "Part of a network of reactions for the thermal atomic layer deposition of CuAl2 on itself. The slab was cut from the crystal at rev-vdW-DF2's lattice (a = 6.044, c = 4.870 Å), and is 7.1 Å thick, with its lowest 55% of atoms held and Al outermost. In rev-vdW-DF2 it had the lowest surface energy of 29 endings of 9 low-index faces that aren't polar, each in its smallest cell, at chemical potentials midway between those of the film's equilibria with its two neighbouring solids. In rev-vdW-DF2's tests of this slab with Cl, CO and an adatom, a finer k-mesh than the energies' moved an energy of adsorption by up to 0.07 eV (5.8%), a wider cell (where the site was the same) by 0.02 eV (1.8%), and more held layers by 0.10 eV (8.0%), where the percentages are of those energies' mean size. The film is taken to be this form of the crystal, though it may grow in another, or be amorphous.", "method": "Plane-wave PAW DFT in our DFT code. rev-vdW-DF2 made the structures and vibrations, from starts that learned potentials proposed, and r²SCAN+rVV10, optB88-vdW and RPBE are single points on those structures. optB88-vdW is close kin to rev-vdW-DF2, so their agreement shows little, and RPBE has no dispersion, so it binds large fragments too weakly. A star marks what is adsorbed. Each fragment is alone in its cell on a clean face, where a film that grows is crowded and rough. Energies are electronic, with no zero-point energy unless they say so. The slab is Al80Cu30, with its lowest 60 atoms held, in a cell of 1.83 nm² by 27.5 Å, with a dipole correction. Its k-mesh is 2×2 shifted for structures and 3×3 for energies, which are extrapolated from a Gaussian smearing of 0.2 eV. Each energy had a search for lower electronic states. rev-vdW-DF2's also tested for a magnet, and the other methods have spin only where it found one. Wavenumbers are with the slab held still, so by the reduced mass the stretch of a bond to one of its atoms is too low, by up to about half where that atom is much the lighter. Reactants and products are each at their lowest found, and apart, from runs that aren't among those timed here. For a metal complex that any cycle doses, a whole silane, H2, O2, O3 and N2O, that is only among the forms in which it lands from the gas. Free molecules and solids were relaxed in rev-vdW-DF2 too, in cells and meshes of their own, and each method has one cutoff for them and the slab. Atoms count as bonded within 1.22 times the sum of their covalent radii plus 0.1 Å, and hollows of different stacking aren't told apart.", "search": "The learned potential PET-MAD began 18 scans and 40 guesses with the bonds half made, and refined the lowest, which it also tried at 24 other places. Another learned potential climbed from 32 copies of the lowest tops. DFT tried 4 of the lowest paths, and a lower one may exist. Moves between sites and conformers are taken to be faster than the step. One calculator jumped between all these structures, which is the likely cause of any warning on its trajectory's energy.", "known_errors": ["Against 15 barriers of small molecules on Ru, Rh, Ir and NiAl, derived from measurements (three are those of functionals that match molecular beams, one of them RPBE), the mean absolute error was 0.41 eV (46% of the mean size) in rev-vdW-DF2, 0.50 (55%) in r²SCAN+rVV10, 0.35 (39%) in optB88-vdW and 0.16 (18%) in RPBE. On average rev-vdW-DF2 put the 7 from the gas 0.56 eV (77%) too low, the 5 splittings on the surface 0.29 eV (31%) too low and the 3 recombinations 0.28 eV (22%) too high. In rev-vdW-DF2, 29 differences between them of over 0.2 eV (0.87 on average) were 58% off, and 86% had the right sign. So rev-vdW-DF2 missed our pass mark (0.2 eV and 25%, with differences under 50% off and 85% right in sign). RPBE met it. Trends between faces are barely tested. No measured case had a halogen, a precursor or a large ligand, or was on Mo or a silicide.", "In all 26 whole reactions that were checked against tabulated enthalpies (of metal halides, carbonyls and RuO₄), all four methods put the way from the gaseous precursor to the film too far uphill, by a mean 1.6 to 1.9 eV a molecule (47% to 57% of the mean size). Their spread doesn't show this error, and how it's shared among the steps is unknown.", "A random 162 steps were searched again on PET-MAD alone, about three times as hard and from another seed. In rev-vdW-DF2 its top was over 0.1 eV lower (about 14% of a typical barrier) in 24, and that much higher in 11. Only 10 of the lower ones were converged saddles that lead to the products, and those were at most 0.5 eV lower.", "As a test of the program alone, VASP made r²SCAN+rVV10 single points on the same structures for 1099 steps of smaller fragments without spin. Its barriers differed from our DFT code's by a mean 0.004 eV (0.6% of their mean size), and by at most 0.03."], "outcome": "The top is a saddle that was converged on DFT's forces, with a negative curvature along its mode. DFT relaxations from its two sides gave the structures before and after it. Those could stop at 0.05 eV/Å, so either may be a shelf and no true minimum.", "top_above_the_reactants_eV": {"rev-vdW-DF2": 1.68, "r²SCAN+rVV10": 1.69, "optB88-vdW": 1.69, "RPBE": 2.16, "range": "0.48 eV, 27% of their mean size (0.01 eV without RPBE)"}, "top_above_the_free_molecule_eV": {"rev-vdW-DF2": -1.67, "r²SCAN+rVV10": -1.86, "optB88-vdW": -2.0, "RPBE": 0.92, "range": "2.92 eV, 181% of their mean size (0.33 eV without RPBE)", "signs": "differ, but only by RPBE's"}, "reaction_energy_eV": {"rev-vdW-DF2": 0.33, "r²SCAN+rVV10": 0.47, "optB88-vdW": 0.22, "RPBE": 0.61, "range": "0.39 eV, 96% of their mean size (0.25 eV without RPBE)", "signs": "agree"}, "rates": {"about": "By transition-state theory, at kT/h over the highest in free energy of the top and the two sides, with no tunnelling, diffusion or count of equivalent paths. Where two fragments meet, a constant is per site, and is to be multiplied by both coverages. The adsorbate's atoms vibrate harmonically on a rigid slab, with imaginary modes and those under 50 cm⁻¹ raised to that, which understates the entropy of what is loosely bound.", "°C": [200, 300, 400], "forward": {"rev-vdW-DF2_zero_point_change_to_the_top_eV": -0.23, "rev-vdW-DF2_prefactor_over_the_top_at_300_°C_per_s": "3.5e+12", "log10_rate_constant_per_s": {"rev-vdW-DF2": [-3.1, -0.3, 1.7], "r²SCAN+rVV10": [-3.2, -0.4, 1.6], "optB88-vdW": [-3.1, -0.3, 1.7], "RPBE": [-8.1, -4.4, -1.8], "range": [5.0, 4.1, 3.5], "range_without_RPBE": [0.1, 0.1, 0.1]}}, "backward": {"rev-vdW-DF2_zero_point_change_to_the_top_eV": -0.02, "rev-vdW-DF2_prefactor_over_the_top_at_300_°C_per_s": "5.0e+13", "log10_rate_constant_per_s": {"rev-vdW-DF2": [-0.6, 2.0, 3.7], "r²SCAN+rVV10": [0.7, 3.0, 4.7], "optB88-vdW": [-1.9, 0.9, 2.9], "RPBE": [-2.7, 0.2, 2.3], "range": [3.4, 2.8, 2.4], "range_without_RPBE": [2.6, 2.1, 1.8]}}, "from_the_gas": {"about": "Of an ideal gas that is trapped at every collision, and then either leaves or takes this step, on 15 sites a nm².", "collisions_per_site_and_s_at_10_Pa": [4200.0, 3800.0, 3500.0], "log10_chance_per_collision": {"rev-vdW-DF2": [0.0, 0.0, 0.0], "r²SCAN+rVV10": [0.0, 0.0, 0.0], "optB88-vdW": [0.0, 0.0, 0.0], "RPBE": [-14.7, -13.2, -12.2], "range": [14.7, 13.2, 12.2], "range_without_RPBE": [0.0, 0.0, 0.0]}}}, "in_rev-vdW-DF2": {"apart": {"Cu(hfac)(vtms)*": "Cu to 3 Al; O to 1 Al (×2); C to 1 Al", "Cu(CF3C(O)CC(CF3)O)(vtms)*": "Cu to 3 Al; C to 1 Al (×3); O to 1 Al; C to 2 Al; O to 2 Al", "H*": "H to 1 Al"}, "along_the_path": {"before": {"eV_against_the_top_on_the_structures_mesh": -1.22, "parting_C22–H23_Å": 1.1, "bonded": "Cu to 3 Al and 1 Cu; O to 1 Al; C to 1 Al (×2); O to 2 Al"}, "top": {"eV_against_the_top_on_the_structures_mesh": 0.0, "parting_C22–H23_Å": 1.68, "bonded": "Cu to 3 Al and 1 Cu; O to 1 Al; C to 1 Al (×2); H to 1 Al; O to 2 Al"}, "after": {"eV_against_the_top_on_the_structures_mesh": -0.3, "parting_C22–H23_Å": 2.76, "bonded": "Cu to 3 Al and 1 Cu; O to 1 Al; C to 1 Al (×2); H to 1 Al; O to 2 Al"}}, "at_the_top": {"bonds_to_the_slab_Å": {"Cu1–Cu(s)": [2.56], "Cu1–Al(s)": [2.56, 2.72, 2.76], "O20–Al(s)": [1.81], "C21–Al(s)": [2.19], "C22–Al(s)": [1.97], "H23–Al(s)": [1.72], "O25–Al(s)": [1.88, 1.96]}, "own_bonds_Å": {"Cu1–C2": 2.14, "Cu1–C5": 2.15, "C2–C5": 1.38, "C5–Si7": 1.9, "Si7–C8": 1.88, "Si7–C12": 1.87, "Si7–C16": 1.88, "Cu1–O20": 2.18, "O20–C21": 1.44, "C21–C22": 1.54, "C22–C24": 1.39, "C24–O25": 1.5, "C24–C26": 1.49, "C26–F27": 1.38, "C26–F28": 1.37, "C26–F29": 1.34, "C21–C30": 1.52, "C30–F31": 1.35, "C30–F32": 1.36, "C30–F33": 1.37}, "bader_charge_e": "not given, as its basins were doubtful", "work_function_eV": {"clean": 4.06, "with_it": 4.31}, "d_band_centre_of_the_bonded_atoms_when_clean_eV": -3.81, "largest_move_of_a_slab_atom_Å": 0.45, "wavenumbers_cm-1": "672i 25 33 45 53 54 62 65 74 79 95 103 112 114 125 133 148 152 160 165 172 187 192 205 207 214 221 236 275 296 321 338 342 365 378 392 455 467 491 505 531 560 566 586 615 625 643 648 651 665 677 685 696 743 743 755 770 815 831 835 840 855 922 943 950 960 985 1027 1031 1082 1094 1168 1211 1232 1233 1235 1238 1245 1347 1395 1398 1400 1408 1411 1419 1421 1492 2917 2929 2940 2987 2997 3003 3013 3013 3020 3027 3027 3092", "structure_Å": "Cu1 0.00 0.00 1.56; C2 -0.06 1.51 3.08; H3 -0.81 2.26 2.80; H4 0.98 1.87 3.11; C5 -0.44 0.31 3.65; H6 0.37 -0.31 4.07; Si7 -2.19 -0.09 4.26; C8 -3.41 1.13 3.51; H9 -4.42 0.94 3.91; H10 -3.47 1.04 2.42; H11 -3.16 2.18 3.75; C12 -2.71 -1.85 3.92; H13 -3.67 -2.05 4.44; H14 -1.97 -2.57 4.28; H15 -2.86 -2.04 2.85; C16 -2.07 0.18 6.12; H17 -1.32 -0.49 6.57; H18 -3.04 -0.03 6.60; H19 -1.78 1.21 6.36; O20 -0.21 -2.16 1.76; C21 1.06 -2.83 1.87; C22 2.14 -1.78 1.57; H23 3.35 -2.95 1.51; C24 2.53 -0.57 2.11; O25 3.01 0.53 1.22; C26 3.20 -0.32 3.42; F27 4.57 -0.38 3.29; F28 2.94 0.91 3.96; F29 2.86 -1.24 4.35; C30 1.04 -3.54 3.21; F31 2.24 -4.08 3.52; F32 0.66 -2.77 4.26; F33 0.13 -4.58 3.18; Cu(s) 0.20 -0.18 -0.98; Al(s) -1.57 1.30 0.00; Al(s) 1.73 1.45 0.05; Al(s) -1.16 -2.11 0.21; Al(s) 1.10 -4.30 0.24; Al(s) 2.11 -1.61 -0.39; Al(s) 4.24 -3.74 0.27; Al(s) 4.55 0.49 0.13"}}, "notes": ["Whatever has over nine atoms other than H is in a wider cell than the rest. Each energy is taken against its own cell's clean slab."], "doubts": ["Some of these results are doubtful; see the notes after them."], "notes_on_the_results": {"doubts": ["On PET-MAD the molecule broke as it landed in 40 of 112 tries, so it probably also has a faster way to split than this one."]}, "run_times": ["a search for a fragment's poses with the learned potential PET-MAD (143 atoms): 3,573 s on 16 vCPUs (AMD EPYC).", "a search for a step's saddles with the learned potential PET-MAD (143 atoms): 3,124 s on 16 vCPUs (AMD EPYC).", "rev-vdW-DF2 search for a saddle and its ends in our DFT code, with the learned potential PET-MAD choosing the steps, 2 runs (143 atoms): 731 to 2,853 s each on 16 vCPUs (AMD EPYC).", "rev-vdW-DF2 relaxation of a slab in our DFT code (110 atoms): 31 s on 16 vCPUs (AMD EPYC).", "rev-vdW-DF2 single point on a slab in our DFT code, with a search for lower electronic states, 3 runs (110 to 143 atoms): 26 to 604 s each on 16 vCPUs (AMD EPYC).", "r²SCAN+rVV10 single point on a slab in our DFT code, with a search for lower electronic states, 2 runs (110 to 143 atoms): 165 to 266 s each on 16 vCPUs (AMD EPYC).", "optB88-vdW single point on a slab in our DFT code, with a search for lower electronic states, 2 runs (110 to 143 atoms): 61 to 136 s each on 16 vCPUs (AMD EPYC).", "RPBE single point on a slab in our DFT code, with a search for lower electronic states, 2 runs (110 to 143 atoms): 47 to 130 s each on 16 vCPUs (AMD EPYC).", "searches for saddles and their ends with a learned potential, and not DFT (143 atoms): 32 s on one shared H100.", "rev-vdW-DF2 force constants of an adsorbate by finite differences in our DFT code, 6 runs (143 atoms): 1,005 to 1,567 s each on 16 vCPUs (AMD EPYC, Intel Xeon)."]}